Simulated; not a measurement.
{"formula": "PbAlO(BO3)", "space_group": "Pnma", "property": "relaxed structure and ground state", "method": {"name": "RPBE", "program": "dft", "in_general": "The crystal is relaxed with density functional theory in a plane-wave PAW code, using RPBE, a GGA functional, with spin. DFT starts from a learned potential's guess (PET-MAD or PET-OMat) where that lies near the starting structure, and from the starting structure too where the guess goes far. A few collinear magnetic orders are tried wherever a moment survives, and the relaxation keeps the starting symmetry unless such an order lowers it. All this is at 0 K, for perfectly ordered crystals, without zero-point energy, spin–orbit coupling, a Hubbard U or long-range dispersion forces.", "caveats": ["Spin–orbit coupling, which is left out, may narrow this gap. In our tests on 186 insulators with lead, pooled over methods from PBE and r²SCAN to hybrids and G₀W₀, it took 0.3 eV off the gap in the median, and up to 1.4."]}, "values": {"volume_Å3_per_atom": 12.63, "density_g_per_cm3": 5.8, "formation_energy_eV_per_atom": -2.152, "band_gap_eV": 3.35, "least_direct_gap_eV": 3.51, "magnetic_order": "none"}, "structure": {"cell": {"a": 7.375, "b": 5.883, "c": 8.15}, "sites": [["Pb", "4c", 0.0884, 0.25, 0.36], ["Al", "4a", 0, 0, 0], ["B", "4c", 0.2698, 0.25, 0.7549], ["O", "4c", 0.162, 0.25, 0.895], ["O", "4c", 0.4115, 0.25, 0.3878], ["O", "8d", 0.1736, 0.5465, 0.1823]], "relaxed_in": "RPBE", "starting_structure": "a measured one from the Crystallography Open Database", "before_relaxation": {"space_group": "Pnma", "cell": {"a": 6.921, "b": 5.713, "c": 8.021}, "sites": [["Pb", "4c", 0.0623, 0.25, 0.3619], ["Al", "4a", 0, 0, 0], ["B", "4c", 0.2701, 0.25, 0.7585], ["O", "4c", 0.1669, 0.25, 0.9039], ["O", "4c", 0.4002, 0.25, 0.3885], ["O", "8d", 0.1722, 0.5436, 0.1844]]}}, "measured": ["Measured at an unlisted temperature: a = 6.921 Å, b = 5.713 Å and c = 8.021 Å (Park et al., Solid State Sciences 5, 565, 2003; COD 1533961). The relaxed volume is 11.5% larger. In the measured cell, the relaxed fractional coordinates put every atom within 0.19 Å of its measured place."], "notes_on_the_results": {"notes": ["Relaxed PbAlO(BO₃): space group Pnma, 28 atoms in the primitive cell, 12.63 Å³ per atom, 5.80 g/cm³", "Neighbours: Pb has 4 O (2 at 2.35, 1 at 2.39 and 1 at 2.40 Å) [PbO₄, all to one side, with angles of 68, 78, 96 and 128°]. Al has 6 O (2 at 1.85, 2 at 1.98 and 2 at 2.08 Å) [AlO₆ octahedron, uneven bonds, angles 81 to 99°]. B has 3 O (1 at 1.39 and 2 at 1.40 Å). O1 has 1 B at 1.39 Å and 2 Al at 2.08 Å. O2 has 2 Al at 1.85 Å (105° apart) and 2 Pb at 2.39 and 2.40 Å. O3 has 1 B at 1.40 Å, 1 Al at 1.98 Å (B–O–Al 129°) and 1 Pb at 2.35 Å. The shortest Al–Al distance is 2.94 Å, Pb–Al 3.35 Å and Pb–Pb 3.94 Å.", "Formation energy: −2.152 eV per atom, from fcc Pb (space group Fm-3m), fcc Al (space group Fm-3m), α-rhombohedral B (space group R-3m) and O₂ molecules.", "Magnetism: no moments survive from a start with parallel spins.", "Band gap (RPBE): 3.35 eV, indirect, from Γ to a point near k = (0, 0.26, 0.27). The least direct gap is 3.51 eV, at a point near k = (0, 0.2, 0). Spin–orbit coupling, which is left out, may narrow this gap. In our tests on 186 insulators with lead, pooled over methods from PBE and r²SCAN to hybrids and G₀W₀, it took 0.3 eV off the gap in the median, and up to 1.4. Here k is in the reciprocal axes of the conventional cell."]}, "run_times": {"this_calculation": ["RPBE single point, 2 runs (28 atoms): 20 s (120 k-points) and 26 s (36 k-points, spin-polarised) on 4 vCPUs (AMD EPYC).", "RPBE relaxation (28 atoms, 36 k-points, 9 steps): 34 s on 4 vCPUs (AMD EPYC).", "RPBE single point with band energies (28 atoms, 36 k-points, bands at 56 k-points): 6 s on 16 vCPUs (AMD EPYC).", "RPBE single point with band energies, 2 runs (28 atoms, 36 k-points): 15 s (bands at 21 k-points) and 18 s (bands at 10 k-points) on 4 vCPUs (AMD EPYC).", "Together these used 9.1 vCPU-minutes."]}}